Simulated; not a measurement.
{"formula": "CaSbO3", "space_group": "R3", "property": "band gap under pressure", "method": {"name": "r²SCAN, from cells of slightly less and more volume with the shape and atoms relaxed, at 0 K", "program": "dft", "known_error": "In our tests of r²SCAN on nine mostly stiff crystals without moments, the gap's dE/d ln V was on average 1.0 eV from the measured one and its dE/dP 7 meV per GPa, though a soft crystal's error per GPa can be many times that."}, "notes": ["The slopes leave out spin–orbit coupling, which can change them.", "The remaining notes are on the crystal's structure and ground state.", "The gap in r²SCAN is typically 20 to 30% too narrow, by our tests."], "caution": "Some of these results are doubtful; see the notes after them.", "structure": {"cell": {"a": 5.702, "c": 14.846}, "sites": [["Ca", "3a", 0, 0, 0], ["Ca", "3a", 0, 0, 0.2727], ["Sb", "3a", 0, 0, 0.4851], ["Sb", "3a", 0, 0, 0.784], ["O", "9b", 0.0703, 0.7327, 0.5519], ["O", "9b", 0.0801, 0.3774, 0.069]], "relaxed_in": "r²SCAN", "starting_structure": "a calculated one from the Open Quantum Materials Database"}, "values": {"gap_slope_with_pressure_meV_per_GPa": null, "gap_slope_with_log_volume_eV": null, "least_direct_gap_slope_with_log_volume_eV": null, "hydrostatic_bulk_modulus_GPa": 103}, "ground_state": {"method": "r²SCAN", "program": "dft", "energy_above_hull_meV_per_atom": 136, "band_gap_eV": 2.77, "band_gap_with_spin_orbit_eV": 2.73, "magnetic_order": "none"}, "notes_on_the_results": {"notes": ["With 2% less and more volume (steps of 0.02 in ln V), and the shape and atoms relaxed, the pressure changes by +2.18 and −1.96 GPa, which is a bulk modulus of 103 GPa. Each 1% of volume changes a by 0.23% and c by 0.55%.", "The r²SCAN gap changes by −39 meV when squeezed and by +28 meV when stretched. Those make no single slope. The squeezed side alone gives a dE/d ln V of 1.93 eV and the stretched side 1.42, and neither counts as a result.", "The least direct gap changes by −45 meV when squeezed and by +33 meV when stretched. Those make no single slope. The squeezed side alone gives a dE/d ln V of 2.24 eV and the stretched side 1.64, and neither counts as a result.", "Its elastic constants didn't settle whether the structure is mechanically stable, and these results are for it with its symmetry kept."]}, "run_times": {"this_property": ["r²SCAN relaxation in a fixed cell, 5 runs (10 atoms, 320 k-points): from 12 s (4 steps) to 20 s (7 steps) on 16 vCPUs (AMD EPYC), summing to 81 s.", "r²SCAN single point with band energies, 3 runs (10 atoms, 4×4×4 k-mesh, bands at 45 k-points): 8 to 12 s each on 4 vCPUs (AMD EPYC), summing to 31 s.", "Together these used 24 vCPU-minutes."]}}